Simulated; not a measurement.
{"formula": "Al2SbAs", "space_group": "P-4m2", "property": "a dopant's or impurity's charge states, levels and formation energy", "of": {"defect": "Mo on Al's site"}, "series": ["Guests on Al's site in Al2SbAs (P-4m2)", "Mo on Al's site in different crystals"], "results": {"r²SCAN+rVV10": {"method": {"name": "r²SCAN+rVV10 supercell at one k-point, searched from several starting structures in PBEsol, corrected for its size, and set against HSE06's band edges, with the energies of the states that are stable or nearly so from a larger supercell of 96 atoms at four k-points", "program": "VASP 6.6.1 for the supercells and the alignment of the band edges, and our DFT code for the host's permittivities, gap in HSE06 and competing phases, with our own scripts for the search, the relaxations and the size correction", "known_error": "As it's run here, against 33 measured levels of 4d and 5d metals on a site (21 in Si or Ge), this method was 0.18 eV off on average, or 14% of the gap (35% at worst), and mostly too high, where guessing mid-gap is 26% off. Any that it didn't find in the gap (5) count as at its edge. That passed our mark. The tests of the method as it's run here weren't blind: the calculation, and our rules for which values count, were refined after results on those cases had been seen, though nothing was fitted to them. Formation energies were checked only for 8 interstitial 3d metals in Si, and were 0.43 eV (16%) from measured ones on average, and mostly too low.", "formation_energies": "They are VASP's, all raised by 0.01 eV, which is our DFT code's difference from it on single points at a charge of +1, each with its own elements. That is because VASP's PAW files here are lighter."}, "values": {"host_band_gap_in_HSE06_eV": 1.33, "stable_charges": [1, 0], "transition_levels": [{"charges": "+1/0", "above_valence_band_eV": 0.7, "below_conduction_band_eV": 0.64}], "formation_energy_with_fermi_level_at_valence_band_top_eV": {"+1": 1.92, "0": 2.61, "-1": 4.09, "-2": 6.1}, "formation_energy_with_fermi_level_in_mid_gap_eV": 2.58, "growth_for_these_energies": {"favours_the_defect": "most", "chemical_potentials_from_elements_at_0_K_eV": {"Mo": -0.18, "Al": -0.48}, "in_equilibrium_with": ["the phases into which the crystal would decompose, in its place", "elemental Sb", "solid AlSb from the Materials Project", "solid Mo₃Al from the Materials Project"]}, "unpaired_electrons": {"+1": 2, "0": 3}, "capture_of_a_carrier": {"check_of_the_relaxation_energy": {"method": "r²SCAN+rVV10 in VASP, on its own structures, corrected for each cell's size", "in_the_first_supercell_at_one_k_point_eV": 0.23, "in_96_atoms_with_four_k_points_eV": 0.21}, "charge_before": 0, "captures": "hole", "zero_phonon_line_eV": 0.7, "relaxation_energy_eV": 0.23, "mean_phonon_energy_meV": 24, "huang_rhys_factor": 9.5, "classical_barrier_to_nonradiative_capture_eV": 0.24, "emission_peak_if_radiative_eV": 0.47, "emission_width_at_300_K_eV": 0.26}}, "bader_charges": {"method": "Bader's partition of r²SCAN+rVV10's density in our DFT code, on VASP's structures and spins, in units of e. They are usually much smaller than formal charges.", "by_the_cell's_charge": {"+1": {"guest": 0.78, "atom_that_it_replaces": 1.99, "nearest_neighbours": [{"element": "Sb", "count": 2, "mean_charge": -1.4, "in_the_perfect_crystal": -1.91}, {"element": "As", "count": 2, "mean_charge": -1.67, "in_the_perfect_crystal": -2.06}]}, "0": {"guest": 0.73, "atom_that_it_replaces": 1.99, "nearest_neighbours": [{"element": "Sb", "count": 2, "mean_charge": -1.48, "in_the_perfect_crystal": -1.91}, {"element": "As", "count": 2, "mean_charge": -1.82, "in_the_perfect_crystal": -2.06}]}}}, "second_code": {"method": "Our DFT code repeated the stable states in r²SCAN+rVV10 as single points on VASP's structures and spins, with its own PAW files and its own energies of the elements. It then searched each for a lower electronic state, with the spin free and the atoms held. The structures, the band edges, any change in a larger supercell and any hydrogen-like estimate are taken from the first calculation, so those aren't checked.", "levels_above_valence_band": {"(+1/0)": {"VASP_eV": 0.7, "dft_eV": 0.7, "difference_as_percent_of_the_gap": 0.4}}, "formation_energy_from_the_elements_in_mid_gap": {"VASP_eV": 2.88, "dft_eV": 2.88, "difference_as_percent": 0.2}, "search_by_charge": {"+1": "It found no state more than 0.05 eV lower.", "0": "It found no state more than 0.05 eV lower."}}}, "HSE06": {"method": {"name": "HSE06 supercell at one k-point, with the atoms relaxed from where r²SCAN+rVV10 left them after a search in PBEsol, and corrected for its size, with r²SCAN+rVV10's changes of energy in a larger supercell of 96 atoms at four k-points", "program": "Our DFT code, after the semilocal runs in VASP 6.6.1, with our own scripts for the search, the relaxations and the size correction", "known_error": "As it's run here, against 33 measured levels of 4d and 5d metals on a site (21 in Si or Ge), this method was 0.12 eV off on average, or 10% of the gap (32% at worst), and mostly too high, where guessing mid-gap is 26% off. Any that it didn't find in the gap (6) count as at its edge. That passed our mark. The tests of the method as it's run here weren't blind: the calculation, and our rules for which values count, were refined after results on those cases had been seen, though nothing was fitted to them."}, "values": {"host_band_gap_eV": 1.34, "stable_charges": [1, 0], "transition_levels": [{"charges": "+1/0", "above_valence_band_eV": 0.51, "below_conduction_band_eV": 0.83}], "capture_of_a_carrier": {"check_of_the_relaxation_energy": {"method": "r²SCAN+rVV10 in VASP, on its own structures, corrected for each cell's size", "in_the_first_supercell_at_one_k_point_eV": 0.21, "in_96_atoms_with_four_k_points_eV": 0.19}, "charge_before": 1, "captures": "electron", "zero_phonon_line_eV": 0.83, "relaxation_energy_eV": 0.23, "mean_phonon_energy_meV": 24, "huang_rhys_factor": 9.5, "classical_barrier_to_nonradiative_capture_eV": 0.38, "emission_peak_if_radiative_eV": 0.6, "emission_width_at_300_K_eV": 0.27}}}, "DD-RSH-CAM": {"method": {"name": "DD-RSH-CAM supercell at one k-point, with the atoms relaxed from where r²SCAN+rVV10 left them after a search in PBEsol, and corrected for its size, with r²SCAN+rVV10's changes of energy in a larger supercell of 96 atoms at four k-points", "program": "Our DFT code, after the semilocal runs in VASP 6.6.1, with our own scripts for the search, the relaxations and the size correction", "known_error": "As it's run here, against 31 measured levels of 4d and 5d metals on a site (21 in Si or Ge), this method was 0.17 eV off on average, or 13% of the gap (32% at worst), and mostly too high, where guessing mid-gap is 25% off. Any that it didn't find in the gap (6) count as at its edge. That passed our mark. It gave no value for 2 more. The tests of the method as it's run here weren't blind: the calculation, and our rules for which values count, were refined after results on those cases had been seen, though nothing was fitted to them."}, "values": {"host_band_gap_eV": 1.42, "stable_charges": [1, 0, -1], "transition_levels": [{"charges": "+1/0", "above_valence_band_eV": 0.47, "below_conduction_band_eV": 0.95}, {"charges": "0/-1", "above_valence_band_eV": 1.37, "below_conduction_band_eV": 0.05}], "capture_of_a_carrier": {"check_of_the_relaxation_energy": {"method": "r²SCAN+rVV10 in VASP, on its own structures, corrected for each cell's size", "in_the_first_supercell_at_one_k_point_eV": 0.21, "in_96_atoms_with_four_k_points_eV": 0.19}, "charge_before": 1, "captures": "electron", "zero_phonon_line_eV": 0.95, "relaxation_energy_eV": 0.25, "mean_phonon_energy_meV": 24, "huang_rhys_factor": 10.5, "classical_barrier_to_nonradiative_capture_eV": 0.5, "emission_peak_if_radiative_eV": 0.7, "emission_width_at_300_K_eV": 0.28}}}}, "agreement": "The functionals r²SCAN+rVV10, HSE06 and DD-RSH-CAM agree that this defect can turn positive (a donor level), but not on whether it can also turn negative (an acceptor level): in r²SCAN+rVV10 and HSE06 it is stable at a charge of +1 and 0; in DD-RSH-CAM at +1, 0 and −1. A level counts here however deep it is, and needn't dope the crystal. The one level that can be compared is (+1/0): r²SCAN+rVV10, HSE06 and DD-RSH-CAM put it 53%, 38% and 33% of the way up their gaps, and differ by 20% of the gap. These results aren't independent: the hybrids start from r²SCAN+rVV10's structures and spins, or from each other's, and try no other charge, and r²SCAN+rVV10 takes HSE06's band edges.", "formation_energy_from_the_elements_in_mid_gap": {"about": "The guest comes from its element at 0 K, and any atom that it replaces returns to its own, so no compound limits their chemical potentials. The Fermi level is in the middle of HSE06's gap, and each method has its own lowest charge there. The elements have r²SCAN's structures and magnetic orders in each method, but for weak moments and moves worth under 0.05 eV, and any change that r²SCAN found in a larger supercell is added in each. Unless it's noted otherwise, the r²SCAN and rev-vdW-DF2 values are VASP's, shifted by our DFT code's difference from it on single points in r²SCAN. The HSE06 value comes from the same code and supercells as its levels, with no dispersion forces. The rev-vdW-DF2 value comes from single points in VASP on r²SCAN's structures and spins, at each charge within 0.5 eV of the lowest in r²SCAN. HSE06's and rev-vdW-DF2's formation energies haven't been checked against measurements. The charge in mid-gap is +1 in r²SCAN+rVV10, 0 in HSE06, +1 in rev-vdW-DF2. HSE06's value rests on elemental Mo, and a hybrid is poorly suited to a metal with partly filled d bands.", "r²SCAN+rVV10": {"program": "VASP, shifted towards our DFT code", "charge": 1, "energy_eV": 2.88}, "HSE06": {"program": "our DFT code", "charge": 0, "energy_eV": 2.84, "by_charge_with_fermi_level_at_valence_band_top_eV": {"+1": 2.33, "0": 2.84}}, "rev-vdW-DF2": {"program": "VASP, shifted towards our DFT code", "charge": 1, "energy_eV": 3.17}, "agreement": {"on_the_sign": "they agree", "spread_eV": 0.33, "spread_as_percent_of_the_mean_size": 11}}, "explaining_quantities": {"about": "These are for the first supercell, and the charges that came out stable, except those whose energy is only an estimate. Each functional relaxes from the last one's structure, and stops once it's predicted to gain under 8 meV more (16 in r²SCAN, after its first step), so distances may be a few hundredths of an Å off its own minimum, or still the last one's. One k-point can split bonds that should be equal, by as much as 6% for a soft centre in a narrow gap, and so a splitting of that size doesn't show a real distortion. A guest's move off its site may be false too. Orbitals are Kohn–Sham ones at the supercell's one k-point, which misses the band edges, and count from that functional's own valence-band top with no correction for the cell's charge, so they aren't transition levels. The nearest atoms needn't all be bonded.", "host_band_edges_on_r²SCAN+rVV10's_structure_with_the_mean_potentials_aligned": {"r²SCAN+rVV10": {"valence_band_top_eV": 0.0, "conduction_band_bottom_eV": 1.02}, "HSE06": {"valence_band_top_eV": -0.25, "conduction_band_bottom_eV": 1.08}}, "host_static_permittivity_in_r²SCAN_principal_values": [11.1, 11.1, 11.2], "r²SCAN+rVV10": {"moments_and_shares": "within VASP's atomic spheres", "nearest_atoms_of_the_replaced_atom_Å": {"As": [2.49, 2.5], "Sb": [2.63, 2.63]}, "by_charge": {"+1": {"nearest_atoms_Å": {"As": [2.51, 2.51], "Sb": [2.67, 2.67]}, "guest_off_its_site_Å": 0.12, "largest_move_of_a_host_atom_Å": 0.09, "the_cell's_moment_μB": 2, "moment_on_the_guest_μB": 1.85, "highest_filled_orbital": {"eV": -0.33, "percent_on_the_guest": 13}, "lowest_empty_orbital": {"eV": 0.7, "percent_on_the_guest": 60}}, "0": {"nearest_atoms_Å": {"As": [2.53, 2.54], "Sb": [2.71, 2.71]}, "guest_off_its_site_Å": 0.28, "largest_move_of_a_host_atom_Å": 0.22, "the_cell's_moment_μB": 3, "moment_on_the_guest_μB": 2.42, "highest_filled_orbital": {"eV": 0.36, "percent_on_the_guest": 56}, "lowest_empty_orbital": {"eV": 1.17, "percent_on_the_guest": 56}}}}, "HSE06": {"moments_and_shares": "Hirshfeld's and Voronoi's, in our DFT code", "nearest_atoms_of_the_replaced_atom_Å": {"As": [2.5, 2.5], "Sb": [2.62, 2.62]}, "by_charge": {"+1": {"nearest_atoms_Å": {"As": [2.49, 2.5], "Sb": [2.65, 2.65]}, "guest_off_its_site_Å": 0.13, "largest_move_of_a_host_atom_Å": 0.07, "the_cell's_moment_μB": 2, "moment_on_the_guest_μB": 1.88, "highest_filled_orbital": {"eV": -0.38, "percent_on_the_guest": 2}, "lowest_empty_orbital": {"eV": 1.03, "percent_on_the_guest": 38}}, "0": {"nearest_atoms_Å": {"As": [2.52, 2.53], "Sb": [2.69, 2.69]}, "guest_off_its_site_Å": 0.29, "largest_move_of_a_host_atom_Å": 0.22, "the_cell's_moment_μB": 3, "moment_on_the_guest_μB": 2.52, "highest_filled_orbital": {"eV": 0.2, "percent_on_the_guest": 29}, "lowest_empty_orbital": {"eV": 1.51, "percent_on_the_guest": 32}}}}, "DD-RSH-CAM": {"moments_and_shares": "Hirshfeld's and Voronoi's, in our DFT code", "nearest_atoms_of_the_replaced_atom_Å": {"As": [2.5, 2.5], "Sb": [2.62, 2.62]}, "by_charge": {"+1": {"nearest_atoms_Å": {"As": [2.49, 2.5], "Sb": [2.65, 2.65]}, "guest_off_its_site_Å": 0.12, "largest_move_of_a_host_atom_Å": 0.07, "the_cell's_moment_μB": 2, "moment_on_the_guest_μB": 2.02, "highest_filled_orbital": {"eV": -0.39, "percent_on_the_guest": 1}, "lowest_empty_orbital": {"eV": 1.09, "percent_on_the_guest": 36}}, "0": {"nearest_atoms_Å": {"As": [2.53, 2.54], "Sb": [2.7, 2.7]}, "guest_off_its_site_Å": 0.31, "largest_move_of_a_host_atom_Å": 0.23, "the_cell's_moment_μB": 3, "moment_on_the_guest_μB": 2.64, "highest_filled_orbital": {"eV": 0.08, "percent_on_the_guest": 23}, "lowest_empty_orbital": {"eV": 1.59, "percent_on_the_guest": 31}}, "-1": {"nearest_atoms_Å": {"As": [2.57, 2.58], "Sb": [2.71, 2.71]}, "guest_off_its_site_Å": 0.22, "largest_move_of_a_host_atom_Å": 0.19, "the_cell's_moment_μB": 4, "moment_on_the_guest_μB": 3.15, "highest_filled_orbital": {"eV": 0.8, "percent_on_the_guest": 35}, "lowest_empty_orbital": {"eV": 1.89, "percent_on_the_guest": 33}}}}}, "structure": {"host": {"relaxed_in": "r²SCAN+rVV10", "relaxed_by": "our DFT code", "cell": {"a": 4.179, "c": 5.918}, "sites": [["Al", "2g", 0, 0.5, 0.2691], ["Sb", "1a", 0, 0, 0], ["As", "1c", 0.5, 0.5, 0.5]], "starting_structure": "an ordered model of a disordered alloy, made by putting other elements into a structure from the Materials Project or the Crystallography Open Database and relaxing it with the learned potential PET-OMat"}, "defect_in_r²SCAN+rVV10": {"supercell_vectors_Å": [[-4.179, -8.358, -5.918], [4.179, -8.358, 5.918], [-8.358, 4.179, 5.918]], "the_16_nearest_atoms_from_the_guest_by_charge_Å": {"+1": [["As", -2.16, -0.01, 1.26], ["As", 2.16, -0.01, 1.28], ["Sb", 0.01, 2.06, -1.7], ["Sb", 0.01, -2.06, -1.7], ["Al", -2.1, 2.11, 2.61], ["Al", -2.11, -2.13, 2.61], ["Al", 2.09, 2.12, 2.63], ["Al", 2.1, -2.13, 2.63], ["Al", 0.0, 4.17, -0.07], ["Al", 0.01, -4.18, -0.07], ["Al", 4.24, 0.0, -0.15], ["Al", -4.25, 0.0, -0.15], ["Al", -2.11, 2.07, -3.32], ["Al", -2.12, -2.07, -3.32], ["Al", 2.12, 2.07, -3.33], ["Al", 2.12, -2.07, -3.34]], "0": [["As", -2.31, -0.02, 1.04], ["As", 2.3, -0.01, 1.08], ["Sb", -0.01, -2.0, -1.83], ["Sb", -0.01, 2.0, -1.83], ["Al", -2.14, 2.07, 2.41], ["Al", 2.12, 2.08, 2.44], ["Al", -2.14, -2.1, 2.42], ["Al", 2.13, -2.1, 2.44], ["Al", -0.02, 4.13, -0.25], ["Al", 0.03, -4.15, -0.26], ["Al", 4.33, 0.0, -0.3], ["Al", -4.37, 0.0, -0.3], ["Sb", -0.02, 2.06, 3.99], ["Sb", -0.02, -2.08, 3.99], ["Al", 2.07, -2.06, -3.46], ["Al", 2.08, 2.07, -3.46]]}}}, "notes": {"on all the methods": ["Charges from +3 to −3 were calculated, in a supercell of 48 atoms whose images lie 11.1 Å apart. There, at one mean-value k-point, away from Γ, VASP relaxed 51 defect structures with PBEsol, and then, with r²SCAN+rVV10, the best at each charge that the defect held. A relaxation stops, often at its first step in the second functional, once it is predicted to gain under 4 meV more in the first or 8 meV in the second (16 after its first step), and that gain is counted. One that runs out of steps may have up to 50 meV left. The size correction (after Kumagai and Oba) uses a static permittivity of 11.1 to 11.2 by axis. Of the structures in PBEsol, 12 began from random distortions, at charges of +1, 0 and −1. Where PBEsol left other forms near the best there, the lowest few were relaxed in r²SCAN+rVV10 too. Last, three in PBEsol began from the best structure of a nearby charge. That stage found no clearly lower state that is counted.", "Only the nearest neighbours are listed, so longer bonds may be left out.", "Every value leaves out spin–orbit coupling, which in r²SCAN+rVV10 narrows the host's gap by 0.17 eV (17%).", "The host was relaxed with its symmetry kept. On a coarser k-mesh that both codes took, VASP's gap with the supercell's PAW files differs from our DFT code's in HSE06 by +0.025 eV (+1.9%), and in DD-RSH-CAM by +0.101 eV (+7.2%). The conduction-band bottom is set by our DFT code's gap, so depths below it from VASP's cells would change by as much against VASP's own.", "DD-RSH-CAM's share of exact exchange comes from the electronic permittivity in r²SCAN, and wasn't made self-consistent. Fitted to the screening in the random-phase approximation on r²SCAN's bands, its inverse range is 1.17 Å⁻¹.", "The search can still miss a lower structure. In 91 settled defects of a random sample, twelve further random starting structures at each charge that they held lowered the least energy at some Fermi level by over 0.1 eV in 11, in r²SCAN's first supercell. The median of those falls was 0.4 eV (17% of the gap), and the largest 1.9 eV. Counting unstable charges too, 27 of 424 states fell by over 0.1 eV. This record's values include no such further random structures.", "To scale any error here, 0.1 eV is 7.5% of this crystal's gap in HSE06. The tests and other runs of ours that the methods' notes cite mostly used earlier builds of the programs."], "on r²SCAN+rVV10": ["Aligned by the mean electrostatic potential, HSE06's valence-band top lies 0.25 eV below r²SCAN+rVV10's, and its conduction-band bottom 0.06 eV above r²SCAN+rVV10's, whose gap is 1.02 eV with the supercell's settings. Unless it is said below, a deep level stays put while those edges move, so its depth changes by that edge's shift.", "With r²SCAN+rVV10, VASP also relaxed the states that are stable or nearly so in a larger supercell, of 96 atoms whose images lie 14.5 Å apart, and corrected them likewise. That changed their energies by +0.04 eV at +1, +0.09 eV at 0 and +0.11 eV at −1. In that cell they and the perfect crystal were last relaxed with four k-points in place of one, which by itself changed their energies by up to 0.06 eV. The results include those changes, while the structures and the relaxation that follows a capture are the first cell's. Any other charge takes the change of the nearest one that was repeated. Counting from the valence-band top, the first cell alone gave (+1/0) at 0.65 eV.", "No negative state was found to be stable in the gap (though the crossing (0/−1) lies only 0.14 eV inside the conduction band).", "At a charge of +1, with two unpaired electrons and 86% of the atoms' spin on one Mo, it has 2 As at 2.51 Å and 2 Sb at 2.67 Å, where Al had 2 As at 2.50 Å and 2 Sb at 2.63 Å. At a charge of 0, with three unpaired electrons and 88% of the atoms' spin on one Mo, it has 2 As at 2.54 Å and 2 Sb at 2.71 Å, where Al had 2 As at 2.50 Å and 2 Sb at 2.63 Å, and lies 0.3 Å off the site.", "These energies put the crystal 37 meV per atom above its competing phases of other formulas, so it is taken as level with them, which narrows the chemical potentials' range or fixes them.", "At a charge of 0 the defect can capture a hole from the valence-band top, which frees 0.70 eV. The atoms then move, by 3.3 amu^½ Å in mass-weighted distance, and give 0.23 eV to phonons, so the emission peaks at 0.47 eV. Of that relaxation, 0.03 eV is the correction for the cell's size, mostly for the ions' polarisation beyond it. The motion and its forces are only those within the cell. By the forces that set off that motion, the phonons' mean energy is 24 meV, and so the Huang–Rhys factor is 9.5. That makes the band 0.17 eV wide at half its height in the cold, and 0.26 eV at 300 K. The two states' parabolas cross 0.24 eV up, which is the classical barrier to capture without light. Any error in HSE06's gap passes into these energies. Stiff modes rule the phonons' mean energy, so the Huang–Rhys factor is a lower bound. This isn't the light of a transition within Mo's own d or f shells, which wasn't calculated. In our tests of an earlier version of this method in GaN, emission peaks were 0.15 to 0.9 eV too low, or 4 to 26% of its gap.", "Where Mo has a partly filled d or f shell, its levels are less sure, since r²SCAN misplaces such a shell.", "With the Fermi level at the valence-band top, the formation energy is 3.24 eV at a charge of +3 and 8.69 eV at −3. By these runs those charges are never stable, and in a larger cell the defect may not keep them.", "The chemical potentials rest on energies at 0 K in r²SCAN+rVV10, by our DFT code, of the elements, the host and any competing phases, each relaxed within its symmetry and searched for lower magnetic states in small cells. Those phases were picked from lists of known and predicted crystals by earlier calculations and learned potentials' estimates, so one may have been missed. Unmeasured cells that seem to be only the host with a little of the guest weren't counted."], "on HSE06": ["Our DFT code then relaxed the perfect cell and seven of the defect's structures in HSE06, on the same lattice but without dispersion forces. The perfect cell's atoms moved by up to 0.01 Å, which gained 0.01 eV, and the defect's structures were given the same moves beforehand. The valence-band top and the gap of 1.34 eV are HSE06's by our DFT code for the crystal's own cell, whose atoms were relaxed likewise, but on a k-mesh and with its symmetry kept. That widened the gap by 0.01 eV.", "At each structure's end our DFT code searched for a lower electronic state, with the net spin free. The atoms were held in that search, so it can miss a state that is lower only once they have moved. At a charge of +3 it found a state 0.05 eV lower, with a net moment of 0.0 μB, which isn't counted, since a carrier is in a band or a wide orbital there, which gains too much by exchange with itself in so small a cell.", "With r²SCAN+rVV10, VASP also relaxed the states that are stable or nearly so in a larger supercell, of 96 atoms whose images lie 14.5 Å apart, and corrected them likewise. That changed their energies by +0.04 eV at +1, +0.09 eV at 0 and +0.11 eV at −1. In that cell they and the perfect crystal were last relaxed with four k-points in place of one, which by itself changed their energies by up to 0.06 eV. HSE06 wasn't run in that cell, and its energies at those charges are given the same changes. Any other charge takes the change of the nearest one that was repeated.", "As the Fermi level rises through the gap, the defect's charge goes from +1 to 0. (+1/0) lies 0.51 eV above the valence-band top and 0.83 eV below the conduction-band bottom. No negative state was found to be stable in the gap (though the crossing (0/−1) lies only 0.02 eV inside the conduction band).", "Counting from the valence-band top, the study from r²SCAN+rVV10's energies, in HSE06's gap of 1.33 eV on r²SCAN's structure, has (+1/0) at 0.70 eV.", "At a charge of +1, with two unpaired electrons and 91% of the atoms' spin on one Mo, it has 2 As at 2.49 Å and 2 Sb at 2.65 Å, where Al had 2 As at 2.50 Å and 2 Sb at 2.62 Å. At a charge of 0, with three unpaired electrons and 83% of the atoms' spin on one Mo, it has 2 As at 2.53 Å and 2 Sb at 2.69 Å, where Al had 2 As at 2.50 Å and 2 Sb at 2.62 Å, and lies 0.3 Å off the site.", "In HSE06 some of the charge is in a band at a charge of −3, so that state is left out.", "The defect's own relaxation in HSE06 gained 0.03 eV at +3, 0.01 eV at +1, 0.01 eV at 0, 0.01 eV at −1 and 0.01 eV at −2.", "At a charge of +1 the defect can capture an electron from the conduction-band bottom, which frees 0.83 eV. The atoms then move, by 3.5 amu^½ Å in mass-weighted distance, and give 0.23 eV to phonons, so the emission peaks at 0.60 eV. Of that relaxation, 0.03 eV is the correction for the cell's size, mostly for the ions' polarisation beyond it. The motion and its forces are only those within the cell. By the forces that set off that motion, the phonons' mean energy is 24 meV, and so the Huang–Rhys factor is 9.5. That makes the band 0.18 eV wide at half its height in the cold, and 0.27 eV at 300 K. The two states' parabolas cross 0.38 eV up, which is the classical barrier to capture without light. Any error in HSE06's gap passes into these energies. Stiff modes rule the phonons' mean energy, so the Huang–Rhys factor is a lower bound. This isn't the light of a transition within Mo's own d or f shells, which wasn't calculated. This hybrid's light, as it's calculated here, wasn't checked against measurement.", "Where Mo has a partly filled d or f shell, its levels are less sure, since its starting structures and spins come from semilocal functionals, and a hybrid too can misplace such a shell."], "on DD-RSH-CAM": ["Our DFT code then relaxed the perfect cell and seven of the defect's structures in DD-RSH-CAM, on the same lattice but without dispersion forces. The perfect cell's atoms moved by up to 0.01 Å, which gained 0.00 eV, and the defect's structures were given the same moves beforehand. The valence-band top and the gap of 1.42 eV are DD-RSH-CAM's by our DFT code for the crystal's own cell, whose atoms were relaxed likewise, but on a k-mesh and with its symmetry kept. That widened the gap by 0.01 eV. DD-RSH-CAM's share of exact exchange falls from 100% at short range to 11% at long range, which is the inverse of the crystal's electronic permittivity, and is half way between at 0.4 Å.", "At each structure's end our DFT code searched for a lower electronic state, with the net spin free. The atoms were held in that search, so it can miss a state that is lower only once they have moved. At a charge of +3 it found a state 0.19 eV lower, with a net moment of 0.0 μB, which isn't counted, since a carrier is in a band or a wide orbital there, which gains too much by exchange with itself in so small a cell. At a charge of −3 it found a state 0.30 eV lower, with a net moment of 4.0 μB, which isn't counted, since a carrier is in a band or a wide orbital there, which gains too much by exchange with itself in so small a cell.", "With r²SCAN+rVV10, VASP also relaxed the states that are stable or nearly so in a larger supercell, of 96 atoms whose images lie 14.5 Å apart, and corrected them likewise. That changed their energies by +0.04 eV at +1, +0.09 eV at 0 and +0.11 eV at −1. In that cell they and the perfect crystal were last relaxed with four k-points in place of one, which by itself changed their energies by up to 0.06 eV. DD-RSH-CAM wasn't run in that cell, and its energies at those charges are given the same changes. Any other charge takes the change of the nearest one that was repeated.", "As the Fermi level rises through the gap, the defect's charge goes from +1 to 0, then −1. (+1/0) lies 0.47 eV above the valence-band top and 0.95 eV below the conduction-band bottom. (0/−1) lies 1.37 eV above the valence-band top and 0.05 eV below the conduction-band bottom.", "Counting from the valence-band top, the study from r²SCAN+rVV10's energies, in HSE06's gap of 1.3 eV, has (+1/0) at 0.70 eV. That puts (+1/0) 0.63 eV below HSE06's conduction-band bottom.", "At a charge of +1, with two unpaired electrons and 89% of the atoms' spin on one Mo, it has 2 As at 2.50 Å and 2 Sb at 2.65 Å, where Al had 2 As at 2.50 Å and 2 Sb at 2.62 Å. At a charge of 0, with three unpaired electrons and 87% of the atoms' spin on one Mo, it has 2 As at 2.53 Å and 2 Sb at 2.70 Å, where Al had 2 As at 2.50 Å and 2 Sb at 2.62 Å, and lies 0.3 Å off the site. At a charge of −1, with four unpaired electrons and 79% of the atoms' spin on one Mo, it has 2 As at 2.58 Å and 2 Sb at 2.71 Å, where Al had 2 As at 2.50 Å and 2 Sb at 2.62 Å.", "The defect's own relaxation in DD-RSH-CAM gained 0.03 eV at +3, 0.01 eV at +1, 0.01 eV at 0, 0.01 eV at −1, 0.01 eV at −2 and 0.02 eV at −3.", "At a charge of +1 the defect can capture an electron from the conduction-band bottom, which frees 0.95 eV. The atoms then move, by 3.7 amu^½ Å in mass-weighted distance, and give 0.25 eV to phonons, so the emission peaks at 0.70 eV. Of that relaxation, 0.03 eV is the correction for the cell's size, mostly for the ions' polarisation beyond it. The motion and its forces are only those within the cell. By the forces that set off that motion, the phonons' mean energy is 24 meV, and so the Huang–Rhys factor is 11. That makes the band 0.18 eV wide at half its height in the cold, and 0.28 eV at 300 K. The two states' parabolas cross 0.50 eV up, which is the classical barrier to capture without light. Any error in DD-RSH-CAM's gap passes into these energies. Stiff modes rule the phonons' mean energy, so the Huang–Rhys factor is a lower bound. This isn't the light of a transition within Mo's own d or f shells, which wasn't calculated. This hybrid's light, as it's calculated here, wasn't checked against measurement.", "Where Mo has a partly filled d or f shell, its levels are less sure, since its starting structures and spins come from semilocal functionals, and a hybrid too can misplace such a shell.", "The level (0/−1) lies so near the conduction-band bottom that the charge −1 may not be stable."]}, "run_times": ["HSE06 single point, with a search for lower states, in our DFT code, 2 runs (48 atoms): 80 to 244 s each on 8 vCPUs (AMD EPYC, Intel Xeon).", "HSE06 relaxation, with a search for lower states, in our DFT code, 8 runs (48 atoms): 55 to 2,100 s each on 8 vCPUs (AMD EPYC, Intel Xeon).", "HSE06 band edges of the host in our DFT code (4 atoms): 5 s on 16 vCPUs (AMD EPYC).", "HSE06 relaxation of the host's own cell in our DFT code (4 atoms): 9 s on 8 vCPUs (AMD EPYC).", "HSE06 band edges of the host in our DFT code (4 atoms): 7 s on 8 vCPUs (AMD EPYC).", "DD-RSH-CAM single point, with a search for lower states, in our DFT code, 2 runs (48 atoms): 116 to 247 s each on 8 vCPUs (AMD EPYC).", "DD-RSH-CAM relaxation, with a search for lower states, in our DFT code, 8 runs (48 atoms): 111 to 1,528 s each on 8 vCPUs (AMD EPYC, Intel Xeon).", "DD-RSH-CAM band edges of the host in our DFT code (4 atoms): 6 s on 16 vCPUs (AMD EPYC).", "DD-RSH-CAM relaxation of the host's own cell in our DFT code (4 atoms): 16 s on 8 vCPUs (Intel Xeon).", "DD-RSH-CAM band edges of the host in our DFT code (4 atoms): 11 s on 8 vCPUs (AMD EPYC).", "HSE06 single point of a reference in our DFT code, 2 runs (1 atoms): 11 s each on 8 vCPUs (AMD EPYC).", "r²SCAN+rVV10 single point, with a search for lower states, in our DFT code, 3 runs (48 atoms): 71 to 142 s each on 8 vCPUs (AMD EPYC, Intel Xeon).", "r²SCAN+rVV10 single point of a reference in our DFT code, 2 runs (1 atoms): 2 to 4 s each on 8 vCPUs (AMD EPYC)."]}